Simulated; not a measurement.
{"formula": "Co2MnTe6", "space_group": "C2/m", "property": "orbital make-up of the electronic states", "method": {"name": "r²SCAN+rVV10, with Löwdin's projections of the states", "program": "our DFT code", "known_error": "In our tests on 61 crystals, our DFT code and VASP agreed within 0.05 eV on a centre and 1 point on a share nine times in ten, but another choice of orbitals often changes a share by 10 to 60% of itself, and typically moves a centre by 0.1 eV, or by 0.3 for an early metal's d and 0.7 for a metal's p."}, "notes": ["Our DFT code projects the states on free atoms' orbitals, made orthogonal by Löwdin's method, and our own script averages over energy, so counts and shares are approximate.", "A shell's centre is the mean energy of the middle 80% of its filled states, over all its element's atoms, and its marks are the means around their 10% and 90% points. Its count includes its share of the bonds, so a formally empty shell has one too.", "Energies are from the Fermi level, and states are counted down to −12 eV, or −17 for Te 5s and Te 5p. A shell may have gaps between its marks, so its centre is a mean and needn't be a level. Weight in a distant band can pull a mark far out, and the centre too.", "Densities of states are of both spins, and are converged to about 5%, except beside narrow peaks and in dips. Those at the Fermi level are averaged over about 0.1 eV, so beside a steep edge they take in its tail.", "The rest of the states lies in shells that aren't named, such as most elements' outer s, or in no orbital, as between the atoms. Most metals' empty p shells aren't projected on, so their neighbours' counts and shares take in part of that weight.", "These states are calculated without spin–orbit coupling, which would split Te 5p.", "The remaining notes are on the crystal's structure and ground state.", "r²SCAN+rVV10 can give a metal moments that are too large, or that the real one lacks, and can choose the wrong order."], "caution": "The crystal's structure or ground state is in some doubt; see the notes after the results.", "structure": {"cell": {"a": 12.409, "b": 3.74, "c": 10.569, "beta": 115.77}, "sites": [["Co", "4i", 0.3373, 0, 0.6696], ["Mn", "2a", 0, 0, 0], ["Te", "4i", 0.0088, 0, 0.2577], ["Te", "4i", 0.3175, 0, 0.4205], ["Te", "4i", 0.3309, 0, 0.9069]], "relaxed_in": "r²SCAN+rVV10", "starting_structure": "a calculated one from the Alexandria database"}, "values": {"filled_shells": {"Co 3d": {"electrons_per_atom": 8.0, "centre_eV": -1.64, "lower_mark_eV": -3.5, "upper_mark_eV": -0.7}, "Mn 3d": {"electrons_per_atom": 5.6, "centre_eV": -3.31, "lower_mark_eV": -4.7, "upper_mark_eV": -1.6}, "Te 5s": {"electrons_per_atom": 1.9, "centre_eV": -11.41, "lower_mark_eV": -12.7, "upper_mark_eV": -7.9}, "Te 5p": {"electrons_per_atom": 4.2, "centre_eV": -3.12, "lower_mark_eV": -5.3, "upper_mark_eV": -0.8}}, "states_at_the_fermi_level_per_eV_per_atom": 0.34, "mean_states_per_eV_per_atom_in_ranges_from_the_fermi_level": {"−1.5 to 0 eV": 1.08, "−0.3 to 0 eV": 0.41, "0 to 0.3 eV": 0.35, "0 to 1.5 eV": 0.53}, "shares_at_the_fermi_level_percent": {"Te 5p": 63, "Co 3d": 28, "Mn 3d": 5, "Te 5s": 1, "the rest": 3}, "states_at_the_fermi_level_per_eV_per_atom_of_its_element": {"Co 3d": 0.42, "Mn 3d": 0.15, "Te 5s": 0.006, "Te 5p": 0.32}}, "ground_state": {"method": "r²SCAN+rVV10", "program": "our DFT code", "energy_above_hull_meV_per_atom": 44, "magnetic_order": "ferromagnetic", "kind_of_order_is_decided_in_this_method": false}, "notes_on_the_results": {"notes": ["Within 1.5 eV of the Fermi level the density of states, per eV and atom and averaged over about 0.1 eV, is highest (2.06) at −1.10 eV. It stays above half of that from −1.33 to −0.68 eV. Within 1.5 eV of the Fermi level it is lowest (0.34) at +0.05 eV.", "The remaining notes are on the crystal's structure and ground state.", "Started from a learned potential's guess instead, DFT relaxes the crystal into another form, with space group C2/m and 23.81 Å³ per atom, which is 14 meV per atom lower, and which the energy above the hull doesn't count.", "The magnetic order is undecided, since the lowest states are too close to rank with confidence."]}, "run_times": {"this_property": ["Our DFT code, r²SCAN+rVV10 single point with density of states, 2 runs (9 atoms, 19×19×19 k-mesh for the density of states, spin-polarised): 6.8 min (10×10×10 k-mesh) and 11 min (15×15×15 k-mesh) on 16 vCPUs (AMD EPYC)."]}}